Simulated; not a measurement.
{"formula": "Li2Sm2Ge3", "space_group": "Cmcm", "property": "electric field gradients and quadrupole couplings", "method": {"name": "r²SCAN", "program": "our DFT code", "known_error": "In our tests on 74 crystals, 83 quadrupole couplings of various elements lay typically 10% from the measured ones, and within 25% four times in five, though small ones can be far off."}, "notes": ["The gradients are for atoms at rest. Vzz is the tensor's principal value of largest size. A coupling is the size of eQVzz/h, for the isotope's tabulated quadrupole moment Q (Stone, IAEA, INDC(NDS)-0833, 2021). A site's number counts its element's sites in the structure's order.", "In our tests on five metals of lanthanides with 4f in the core, each relaxed in both codes, our DFT code's and VASP's gradients at atoms other than the lanthanide and Pt differed by up to a quarter, and small ones and their asymmetries by more.", "Any hyperfine field from the 4f moments of Sm is left out.", "The remaining notes are on the crystal's structure and ground state.", "Sm is calculated as trivalent, with its 4f electrons held in the core, so their moment and levels are left out. Its PAW file is pslibrary's, regenerated with an added f projector that was set by agreement with VASP."], "caution": "Some of these results are doubtful; see the notes after them.", "structure": {"cell": {"a": 4.384, "b": 18.517, "c": 6.863}, "sites": [["Li", "8f", 0, 0.1914, 0.0613], ["Sm", "4c", 0, 0.3426, 0.25], ["Sm", "4c", 0, 0.5528, 0.25], ["Ge", "4c", 0, 0.7204, 0.25], ["Ge", "8f", 0, 0.062, 0.567]], "relaxed_in": "r²SCAN", "starting_structure": "a measured one from the Crystallography Open Database"}, "values": {"sites": {"Li": {"Vzz_1e21_V_per_m2": -0.06, "asymmetry": 0.51, "Vzz_axis": "along a", "isotope": "7Li", "quadrupole_coupling_size_MHz": 0.058, "highest_NQR_line_MHz": 0.03}, "Sm1": {"Vzz_1e21_V_per_m2": null}, "Sm2": {"Vzz_1e21_V_per_m2": null}, "Ge1": {"Vzz_1e21_V_per_m2": 7.02, "asymmetry": 0.14, "isotope": "73Ge", "quadrupole_coupling_size_MHz": 33.2, "highest_NQR_line_MHz": 5.53}, "Ge2": {"Vzz_1e21_V_per_m2": -8.05, "asymmetry": 0.71, "isotope": "73Ge", "quadrupole_coupling_size_MHz": 38.2, "highest_NQR_line_MHz": 6.09}}}, "ground_state": {"method": "r²SCAN", "program": "our DFT code", "energy_above_hull_meV_per_atom": 0, "magnetic_order_without_4f_moments": "none"}, "notes_on_the_results": {"notes": ["In 10²¹ V/m², Vzz comes out as +8.29 (asymmetry 0.50) at Sm1 and +5.71 (asymmetry 0.44) at Sm2. That isn't given as a value, since the 4f electrons are frozen as a round shell, which leaves out their own gradient.", "At Ge1 and Ge2, a coarser mesh of k-points may change the gradient by up to a quarter, or by 0.04 × 10²¹ V/m² where it is small."]}, "run_times": {"this_property": ["Our DFT code, r²SCAN single point with electric field gradients, 2 runs (14 atoms): 11 s (360 k-points) and 16 s (756 k-points) on 16 vCPUs (AMD EPYC)."]}}